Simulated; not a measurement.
{"formula": "Zn8TeSe7", "space_group": "F-43m", "property": "barrier to an ion's migration", "of": {"ion": "Zn", "charge": 2, "mechanism": "vacancy", "path": "the easiest"}, "method": {"name": "r²SCAN in a supercell, on paths from nudged elastic bands in the learned potential PET-MAD", "program": "The DFT code, with UPET 0.3.1 and ASE 3.30 for the paths", "known_error": "For doubly charged ions in crystals without moments we have compared only four barriers with measurements, which plain r²SCAN missed by 0.1 to 0.3 eV, three of them too low."}, "notes": ["The barrier is the least energy, above the lowest form of one isolated vacancy, at which the hops that were found join into an endless path. The energy to make the vacancy, its binding to other defects, and zero-point motion are left out.", "The supercell has 64 atoms and repeats every 11.4 Å, with the crystal's lattice held. The vacancy is made by removing Zn²⁺, against a uniform background charge, so no polaron goes with it.", "The potential's own values and the size corrections come from structures that the learned potential PET-MAD relaxed and DFT didn't. The potential was trained on r²SCAN, and has no notion of charge.", "Each energy has its own size correction, for the strain between the defect and its periodic copies, which the potential finds in a cell of 256 atoms. By a sum over point charges, the charge's interaction with its copies makes the barrier too high by about 0.5 eV divided by the static permittivity, which wasn't calculated.", "An element's sites are numbered in the order in which the structure lists them.", "Fixed settings of the search for hops, unless a run says otherwise: BFGS relaxes the defect's forms to 0.015 eV/Å or for 150 steps, whichever comes first. A band starts with 5 to 9 images between its ends, and has springs of 1 eV/Å² and the improved tangent. FIRE moves it to 0.3 eV/Å or for 25 steps, and then, with its top image climbing and looser limits for the others, to 0.04 eV/Å or for 80 steps. A band that passes a resting place is split there. A top image that hasn't settled is then moved on its own, by BFGS. A hop is given up if its ends relax to other places, if over 0.12 eV/Å is left on its top image, or if an atom jumps over 2.2 Å between images. In a larger cell BFGS relaxes each form and saddle to 0.01 eV/Å or for 110 steps, with a saddle kept from moving along its band. Any band still running 120 minutes into the search is stopped, and so is any relaxation at 180 minutes.", "Fixed settings of DFT's correction of a hop: it takes up to 10 quasi-Newton steps, which start from the potential's force constants and move no atom over 0.2 Å. They end once the next is predicted to change the energy by under 0.02 eV, or 0.06 after the last that is allowed, and that change is added. A saddle whose first forces reach 0.15 eV/Å (rms) is also tested by a step off it, if any step is left.", "The values leave out spin–orbit coupling.", "The remaining notes are on the crystal's structure and ground state.", "The gap in r²SCAN is typically 20 to 30% too narrow, by our tests.", "With spin–orbit coupling a gap in r²SCAN is usually too narrow, so it needn't be nearer the real one than the gap without."], "caution": "Some of these results are doubtful; see the notes after them.", "structure": {"cell": {"a": 11.449}, "sites": [["Zn", "16e", 0.1299, 0.1299, 0.1299], ["Zn", "16e", 0.6247, 0.6247, 0.6247], ["Te", "4a", 0, 0, 0], ["Se", "4b", 0.5, 0.5, 0.5], ["Se", "24g", 0.5005, 0.25, 0.25]], "relaxed_in": "r²SCAN", "starting_structure": "an ordered model of a disordered alloy, made by putting other elements into a structure from the Materials Project or the Crystallography Open Database and relaxing it with the learned potential PET-OMat"}, "values": {"barrier_eV": 1.22, "path_crosses_the_crystal": "in all three directions", "hops_calculated_in_DFT": [{"between": "Zn2 and Zn1", "length_Å": 4.05, "direction": "along ⟨110⟩", "saddle_above_the_lowest_form_eV": 1.22}, {"between": "Zn1 and Zn1", "length_Å": 3.89, "direction": "along ⟨110⟩", "saddle_above_the_lowest_form_eV": 1.5}, {"between": "Zn1 and Zn1", "length_Å": 4.21, "direction": "along ⟨110⟩", "saddle_above_the_lowest_form_eV": 1.6}], "energy_above_the_lowest_form_eV": {"Zn2": 0.0, "Zn1": 0.11}, "neighbours_of_the_moving_ion": {"at_the_limiting_saddle": "1 Se at 2.34 Å, 2 more Se at 2.73 to 2.82 Å and 1 Te at 2.83 Å", "nearest_other_atom_there": "Se at 2.86 Å", "nearest_Se_there_had_they_not_moved": "2.08 Å", "nearest_Se_when_it_is_on_its_lattice_site": "3 at 2.45 Å"}, "size_correction_in_the_barrier_eV": 0.0, "by_the_learned_potential_alone": {"barrier_eV": 1.26, "energies_along_the_limiting_hop_without_size_correction_eV": [0.1, 0.3, 0.73, 1.15, 1.36, 1.19, 0.74, 0.24, 0.0], "limiting_hop_bows_by_Å": 0.7}}, "ground_state": {"method": "r²SCAN", "program": "dft", "energy_above_hull_meV_per_atom": 13, "magnetic_order": "none"}, "notes_on_the_results": {"notes": ["As the potential relaxes it, without DFT, the vacancy is lowest at Zn1. It is 0.01 eV higher at Zn2.", "For the vacancy, DFT's energy is that of a structure which the potential relaxed and DFT didn't, since DFT's forces on it were already small.", "On the potential's vacancy and saddle, r²SCAN found forces of 0.06 eV/Å (rms). Relaxing the saddle in r²SCAN moved atoms by up to 0.12 Å. That took 1 step for the saddle.", "In the supercell the potential has 1.36 eV for the saddle that limits its own easiest path, and on the same structures, with no atom moved, a second potential, PET-OMat, has 1.20 eV.", "The search follows a limited number of forms and hops, and can miss a lower path. Of 7 candidate hops, 5 were followed to a saddle."]}, "run_times": {"this_property": ["The learned potential PET-MAD, relaxations and nudged elastic bands for a vacancy's hops (63 atoms, at least 5 paths, minima and saddles relaxed again with 255 atoms): 2.6 min on 16 vCPUs (AMD EPYC).", "The learned potential PET-MAD, finite-difference Hessian to precondition DFT's steps, 5 runs (63 atoms): 49 to 71 s each on 4 vCPUs (AMD EPYC), summing to 5.0 min.", "r²SCAN single point, 9 runs (63 atoms, 1 k-point, charged cell): 27 to 36 s each on 4 vCPUs (AMD EPYC), summing to 4.7 min.", "Together these used 81 vCPU-minutes."]}}